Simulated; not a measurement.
{"formula": "Rb2Ga2Se3", "space_group": "C2/m", "property": "orbital make-up of the electronic states", "method": {"name": "r²SCAN+rVV10, with Löwdin's projections of the states", "program": "our DFT code", "known_error": "In our tests on 61 crystals, our DFT code and VASP agreed within 0.05 eV on a centre and 1 point on a share nine times in ten, but another choice of orbitals often changes a share by 10 to 60% of itself, and typically moves a centre by 0.1 eV, or by 0.3 for an early metal's d and 0.7 for a metal's p."}, "notes": ["Our DFT code projects the states on free atoms' orbitals, made orthogonal by Löwdin's method, and our own script averages over energy, so counts and shares are approximate.", "A shell's centre is the mean energy of the middle 80% of its filled states, over all its element's atoms, and its marks are the means around their 10% and 90% points. Its count includes its share of the bonds, so a formally empty shell has one too.", "Energies are from the valence-band top, and states are counted down to −17 eV. A shell may have gaps between its marks, so its centre is a mean and needn't be a level. Weight in a distant band can pull a mark far out, and the centre too.", "The shares of the highest filled and the lowest empty state are means over any states that are degenerate with them. Those within 0.3 eV can differ, since a flatter band nearby can outweigh that state.", "The rest of the states lies in shells that aren't named, such as most elements' outer s, or in no orbital, as between the atoms. At the lowest empty state it is so large that the named shells are a poor description. Most metals' empty p shells aren't projected on, so their neighbours' counts and shares take in part of that weight.", "These states are calculated without spin–orbit coupling, which would split Rb 4p and Se 4p.", "The remaining notes are on the crystal's structure and ground state.", "The gap in r²SCAN+rVV10 is typically 20 to 30% too narrow, by our tests."], "structure": {"cell": {"a": 7.174, "b": 12.398, "c": 9.566, "beta": 104.29}, "sites": [["Rb", "2a", 0, 0, 0], ["Rb", "2d", 0, 0.5, 0.5], ["Rb", "4g", 0, 0.3497, 0], ["Ga", "8j", 0.0428, 0.1689, 0.6315], ["Se", "4i", 0.2104, 0, 0.7314], ["Se", "8j", 0.2347, 0.1837, 0.2573]], "relaxed_in": "r²SCAN+rVV10", "starting_structure": "a calculated one, made by putting other elements into a structure from the Materials Project or the Crystallography Open Database and relaxing it with the learned potential PET-OMat"}, "values": {"filled_shells": {"Rb 4p": {"electrons_per_atom": 6.0, "centre_eV": -11.16, "lower_mark_eV": -11.7, "upper_mark_eV": -10.5}, "Ga 4s": {"electrons_per_atom": 1.1, "centre_eV": -6.39, "lower_mark_eV": -11.7, "upper_mark_eV": -2.7}, "Ga 4p": {"electrons_per_atom": 1.8, "centre_eV": null, "lower_mark_eV": null, "upper_mark_eV": -1.1}, "Se 4p": {"electrons_per_atom": 4.8, "centre_eV": -2.18, "lower_mark_eV": -4.8, "upper_mark_eV": -0.9}}, "shares_within_0.3_eV_of_the_valence_band_top_percent": {"Se 4p": 70, "Ga 4p": 14, "Ga 4s": 9, "the rest": 7}, "shares_within_0.3_eV_of_the_conduction_band_bottom_percent": {"Ga 4s": 28, "Se 4p": 27, "Ga 4p": 5, "the rest": 39}, "shares_of_the_highest_filled_state_percent": {"Se 4p": 74, "Ga 4s": 11, "Ga 4p": 9, "the rest": 5}, "shares_of_the_lowest_empty_state_percent": {"Ga 4s": 27, "Se 4p": 23, "Ga 4p": 4, "the rest": 46}}, "ground_state": {"method": "r²SCAN+rVV10", "program": "our DFT code", "energy_above_hull_meV_per_atom": 11, "magnetic_order": "none"}, "notes_on_the_results": {"notes": ["Part of Ga 4p lies far down, among the s bands, which pull its lower mark down to −12.7 eV, and can pull its centre too, which comes out at −4.45 eV, so neither is given as a value.", "The highest energy at which Rb 4p holds most of the states is −10.43 eV, and the next band begins 3.05 eV above that."]}, "run_times": {"this_property": ["Our DFT code, r²SCAN+rVV10 single point with density of states (14 atoms, 48 k-points, 486-point k-mesh for the density of states): 65 s on 16 vCPUs (Intel Xeon)."]}}